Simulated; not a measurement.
{"material": "amorphous C₇₈H₂₂ at 2.661 g/cm³", "family": "covalent amorphous films", "design": {"base": "C", "second": "H", "second_percent": 22, "third": null, "third_percent": 0, "fourth": null, "fourth_percent": 0, "packing": 89}, "nominal_atomic_percent": {"C": 78.0, "H": 22.0}, "method": "One cell of this glass, which learned potentials quenched from the melt and DFT then relaxed. One cell's values scatter about the glass's. Springs hindered gas molecules from forming while it was hot, and where there is Si they also hinder any O from bonding to C or H. The density is an input. So fast a quench leaves far more dangling bonds than a real film has, and the composition may really crystallise or unmix. VASP then calculated the cells in r²SCAN+rVV10 at one k-point, without spin. A learned potential proposes how the ions follow a strain or a field, and directions in which it slides are pinned. That can leave one cell's modulus a fifth too high. The moduli are Voigt's averages, an upper bound. Neighbours are counted within 0.4 Å of the sum of their covalent radii but not across four-membered rings, and their means are over the atoms other than hydrogen. The mean bond length averages each kind of bond's median, and leaves out bonds to hydrogen. The formation energy is from the elements' crystals and molecules, with no correction. The electrons' responses are plain r²SCAN's. The spectrum is of independent electrons on a finer mesh, with the empty bands raised by HSE06's shift. The index is at 633 nm, from ε∞ in a finite field, with that spectrum's dispersion.", "check_against_measurements": {"summary": "Against measurements on deposited films, at their measured densities, this method's mean error, and its root-mean-square error in a change, were: Young's modulus 15% high and 31% (9 cases, and 4 with no value); index 31% high and 76% (10 cases, and 7 with no value); dielectric constant κ 4% low and 23% (13 cases, and 1 with no value). Over amorphous materials of all sorts, they were 1% high and 2% for 50 bond lengths, and 1% high and 13% for 53 coordination numbers. The index did no better than predicting no change. No formation energy or thermal conductivity was compared.", "properties": {"Young's modulus": {"bar": "missed, with an error in a change of 31%, against a bar of 22% and 143% for predicting no change", "least_change_taken_as_resolved": "37%"}, "dielectric constant κ": {"bar": "missed, with an error in a change of 23%, against a bar of 15% and 40% for predicting no change", "least_change_taken_as_resolved": "27%"}, "mean bond length": {"bar": "missed, with an error in a change of 2.7% among films, against a bar of 2% and 22% for predicting no change", "least_change_taken_as_resolved": "4%"}, "mean coordination number": {"bar": "missed, with an error in a change of 13% (15% among films), against a bar of 10% and 69% for predicting no change", "least_change_taken_as_resolved": "17%"}}, "failed": {"refractive index": "an error in a change of 76%, against a bar of 3.5% and 18% for predicting no change"}}, "atoms_in_the_cell": {"C": 93, "H": 26}, "density_g_per_cm3": 2.661, "youngs_modulus_gpa": 469.253, "mean_coordination": 3.591, "mean_bond_length_angstrom": 1.515, "formation_energy_ev_per_atom": 0.387, "pressure_gpa": 9.275, "bulk_modulus_gpa": 272.872, "shear_modulus_gpa": 193.365, "failures": [], "structure_from_the_learned_potential": {"cubic_cell_side_angstrom": 8.935, "positions_angstrom": {"C": [[7.574, 8.429, 3.984], [1.087, 7.998, 8.648], [3.829, 7.156, 7.641], [4.615, 3.365, 1.504], [1.634, 1.232, 8.222], [7.607, 1.208, 6.904], [7.379, 1.743, 4.444], [1.125, 5.293, 4.961], [6.374, 6.529, 8.037], [1.274, 5.816, 2.525], [0.375, 3.167, 8.794], [0.369, 5.449, 7.295], [3.319, 1.305, 1.429], [7.407, 6.152, 5.413], [8.598, 8.235, 4.815], [5.909, 2.818, 7.708], [0.736, 0.394, 4.842], [5.278, 8.398, 3.103], [7.844, 7.663, 0.553], [8.469, 3.135, 7.609], [3.513, 8.655, 7.522], [2.099, 3.071, 4.398], [3.892, 5.71, 5.181], [6.988, 4.451, 1.679], [6.206, 6.63, 4.903], [8.516, 7.079, 5.749], [8.097, 4.641, 7.23], [3.177, 4.804, 5.949], [5.455, 0.28, 6.173], [5.94, 0.981, 0.991], [0.971, 1.961, 0.367], [4.78, 4.934, 7.683], [1.697, 0.423, 5.973], [5.996, 2.781, 6.178], [2.966, 3.351, 3.239], [3.308, 4.141, 1.106], [7.457, 0.759, 3.197], [0.974, 4.354, 2.014], [7.931, 5.137, 0.685], [3.039, 0.042, 6.14], [4.833, 2.845, 5.292], [4.303, 3.229, 2.99], [3.686, 4.367, 7.144], [8.675, 1.025, 2.307], [8.547, 6.486, 1.01], [8.581, 1.065, 0.85], [6.84, 3.747, 5.421], [0.782, 6.224, 6.115], [5.819, 4.103, 1.05], [8.877, 2.003, 6.506], [4.053, 8.688, 3.952], [6.752, 3.205, 4.034], [3.352, 5.854, 3.877], [1.159, 1.277, 6.966], [4.087, 5.784, 2.777], [6.056, 0.696, 2.509], [6.383, 7.55, 3.741], [8.855, 1.855, 4.918], [5.08, 6.236, 5.657], [4.884, 0.459, 7.7], [1.069, 1.501, 2.791], [7.215, 2.161, 8.03], [3.463, 5.658, 1.445], [6.582, 7.631, 8.814], [2.618, 7.99, 1.948], [4.175, 0.07, 5.31], [6.558, 1.372, 5.826], [1.134, 6.655, 0.379], [7.426, 4.833, 5.939], [1.874, 5.998, 3.87], [1.605, 0.409, 3.638], [5.605, 8.758, 0.012], [1.129, 5.386, 8.515], [8.926, 6.55, 2.457], [5.235, 3.087, 4.026], [8.919, 3.67, 2.972], [8.789, 8.643, 0.409], [0.392, 4.403, 0.568], [4.604, 1.924, 0.761], [7.247, 1.71, 0.517], [2.248, 3.532, 1.967], [1.912, 2.074, 1.592], [7.555, 3.848, 2.92], [5.858, 4.245, 8.439], [2.362, 8.901, 8.574], [0.713, 2.655, 3.858], [1.953, 4.164, 5.464], [2.155, 6.557, 1.527], [5.106, 6.308, 7.219], [4.709, 1.926, 8.157], [7.104, 5.183, 8.313], [2.871, 8.922, 1.011], [2.766, 8.565, 3.334]], "H": [[0.192, 4.919, 4.562], [1.634, 6.86, 6.315], [2.449, 2.176, 4.91], [1.74, 7.069, 4.062], [4.906, 7.825, 2.262], [4.202, 6.038, 0.754], [8.186, 7.499, 6.717], [3.085, 3.977, 0.083], [6.679, 6.916, 2.896], [7.783, 0.182, 7.202], [2.145, 5.089, 8.285], [3.878, 2.482, 5.585], [3.789, 2.22, 7.692], [5.55, 1.538, 2.95], [0.735, 7.903, 7.628], [6.021, 8.289, 6.183], [3.008, 6.638, 7.184], [7.296, 2.594, 1.116], [5.149, 5.647, 2.863], [0.19, 7.581, 2.695], [8.191, 6.149, 3.137], [4.774, 8.266, 0.525], [3.183, 3.501, 7.509], [3.635, 1.241, 2.457], [1.471, 3.697, 6.324], [3.728, 6.973, 8.688]]}}, "structure_relaxed_by_dft": {"cubic_cell_side_angstrom": 8.935, "positions_angstrom": {"C": [[7.566, 8.413, 3.986], [1.131, 7.967, 8.608], [3.83, 7.158, 7.664], [4.615, 3.356, 1.508], [1.648, 1.232, 8.219], [7.622, 1.196, 6.917], [7.384, 1.733, 4.451], [1.093, 5.314, 4.961], [6.349, 6.506, 8.053], [1.264, 5.825, 2.52], [0.393, 3.135, 8.788], [0.345, 5.453, 7.293], [3.316, 1.305, 1.415], [7.393, 6.185, 5.47], [8.592, 8.235, 4.818], [5.927, 2.817, 7.716], [0.742, 0.374, 4.831], [5.274, 8.39, 3.095], [7.873, 7.645, 0.482], [8.477, 3.126, 7.596], [3.531, 8.664, 7.52], [2.087, 3.091, 4.407], [3.85, 5.775, 5.208], [6.989, 4.455, 1.686], [6.186, 6.635, 4.923], [8.509, 7.119, 5.786], [8.079, 4.637, 7.236], [3.147, 4.854, 5.962], [5.466, 0.283, 6.173], [5.952, 0.979, 0.99], [0.96, 1.927, 0.376], [4.758, 4.915, 7.71], [1.697, 0.396, 5.972], [6.022, 2.776, 6.181], [2.971, 3.34, 3.24], [3.319, 4.143, 1.113], [7.457, 0.754, 3.205], [0.975, 4.351, 2.018], [7.931, 5.116, 0.682], [3.063, 0.062, 6.142], [4.85, 2.861, 5.308], [4.299, 3.209, 2.997], [3.666, 4.365, 7.141], [8.685, 1.002, 2.327], [8.563, 6.468, 0.977], [8.612, 1.022, 0.86], [6.856, 3.764, 5.416], [0.772, 6.234, 6.12], [5.824, 4.088, 1.05], [8.886, 1.989, 6.505], [4.044, 8.677, 3.949], [6.762, 3.192, 4.035], [3.326, 5.918, 3.894], [1.173, 1.266, 6.961], [4.063, 5.812, 2.797], [6.054, 0.692, 2.511], [6.373, 7.54, 3.742], [8.856, 1.86, 4.922], [5.069, 6.262, 5.678], [4.896, 0.464, 7.695], [1.058, 1.531, 2.795], [7.241, 2.169, 8.041], [3.465, 5.662, 1.452], [6.586, 7.623, 8.803], [2.627, 7.984, 1.923], [4.18, 0.084, 5.31], [6.576, 1.363, 5.83], [1.138, 6.62, 0.35], [7.401, 4.868, 5.958], [1.838, 6.034, 3.874], [1.578, 0.403, 3.596], [5.619, 8.761, 0.007], [1.126, 5.337, 8.5], [8.911, 6.558, 2.428], [5.241, 3.08, 4.036], [8.928, 3.681, 2.983], [8.824, 8.618, 0.322], [0.384, 4.382, 0.567], [4.609, 1.926, 0.752], [7.272, 1.701, 0.536], [2.249, 3.525, 1.962], [1.911, 2.083, 1.585], [7.563, 3.847, 2.919], [5.855, 4.227, 8.451], [2.382, 8.899, 8.559], [0.711, 2.668, 3.867], [1.926, 4.186, 5.457], [2.157, 6.542, 1.514], [5.086, 6.295, 7.241], [4.727, 1.931, 8.151], [7.092, 5.169, 8.316], [2.882, 8.915, 0.993], [2.776, 8.57, 3.306]], "H": [[0.158, 4.949, 4.555], [1.645, 6.841, 6.328], [2.445, 2.197, 4.921], [1.65, 7.096, 4.069], [4.904, 7.812, 2.253], [4.215, 6.026, 0.756], [8.245, 7.588, 6.741], [3.107, 3.989, 0.082], [6.665, 6.887, 2.905], [7.792, 0.171, 7.221], [2.142, 5.046, 8.235], [3.88, 2.568, 5.632], [3.817, 2.245, 7.671], [5.543, 1.543, 2.935], [0.836, 7.882, 7.571], [6.018, 8.279, 6.201], [2.985, 6.632, 7.253], [7.331, 2.576, 1.152], [5.121, 5.624, 2.895], [0.167, 7.591, 2.67], [8.176, 6.147, 3.111], [4.79, 8.272, 0.523], [3.15, 3.484, 7.469], [3.633, 1.232, 2.442], [1.445, 3.71, 6.313], [3.75, 7.019, 8.724]]}}, "run_times": ["melt and quenches on learned NEPs in LAMMPS, and an anneal on PET-MAD-S 1.6, 6 runs (118 to 119 atoms): 7,493 to 7,806 s each on 4 vCPUs (AMD EPYC).", "r²SCAN+rVV10 relaxation in VASP, 5 runs (118 to 119 atoms): 217 to 1,357 s each on 16 vCPUs (AMD EPYC, Intel Xeon).", "r²SCAN response to a field in VASP, 2 runs (118 atoms): 1,242 to 1,272 s each on 16 vCPUs (AMD EPYC).", "r²SCAN+rVV10 force constants in VASP, 2 runs (118 atoms): 485 to 527 s each on 16 vCPUs (AMD EPYC).", "r²SCAN+rVV10 elastic constants in VASP, 5 runs (118 to 119 atoms): 391 to 912 s each on 16 vCPUs (AMD EPYC, Intel Xeon).", "HSE06 levels in VASP, 3 runs (118 atoms): 51 to 102 s each on 16 vCPUs (AMD EPYC, Intel Xeon).", "r²SCAN optical spectrum in VASP, 3 runs (118 atoms): 319 to 468 s each on 16 vCPUs (AMD EPYC).", "r²SCAN response to a field in VASP, with no result: 87 s on 16 vCPUs (AMD EPYC)."]}